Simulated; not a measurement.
{"formula": "Ta2Ge", "space_group": "I4/mcm", "property": "relaxed structure and formation energy", "method": {"name": "r²SCAN", "program": "our DFT code", "known_error": "On alloys and other crystals with few anions or none in our tests, it missed measured formation enthalpies by 0.05 eV per atom and volumes by 1.5% on average. Its competing phases and elements may have used one too. Put on one zero, their energies agreed within 0.13 meV per atom in nine of ten, but about one magnetic run in fifty ended in another state."}, "notes": ["A learned potential took the relaxation's first steps, and DFT finished it. No distortion of lower symmetry was looked for, except any that an order of spins or orbitals brings, so the crystal may be unstable against one.", "The values with spin–orbit coupling rest on a further run, with no atom moved. All the others leave it out. In our tests on six compounds, our DFT code and VASP differed by 0.01 eV per atom on average in the coupling's effect on the formation energy.", "The hull is built from a list of measured and predicted phases of these elements, in the same method. Most of those were relaxed by a learned potential and then loosely by DFT, which in a few left the potential's cell as it was.", "In our tests the cohesive energies of 22 transition metals missed by 0.4 eV per atom on average, and a compound carries its elements' errors in proportion.", "The states at the Fermi level are averaged over about 0.1 eV.", "The formation energy is relative to bcc Ta and diamond Ge."], "caution": "Some of these results are doubtful; see the notes after them.", "structure": {"cell": {"a": 6.194, "c": 5.234}, "sites": [["Ta", "8h", 0.1604, 0.6604, 0], ["Ge", "4a", 0, 0, 0.25]], "relaxed_in": "r²SCAN", "before_relaxation": {"source": "a calculated one from the Alexandria database", "space_group": "I4/mcm", "cell": {"a": 6.232, "c": 5.266}, "sites": [["Ta", "8h", 0.1606, 0.6606, 0], ["Ge", "4a", 0, 0, 0.25]]}}, "values": {"formation_energy_eV_per_atom": -0.33, "energy_above_hull_meV_per_atom": 59, "cohesive_energy_eV_per_atom": 6.93, "band_gap_eV": 0.0, "states_at_fermi_level_per_eV_per_atom": 0.59, "unenhanced_sommerfeld_coefficient_mJ_per_K2_per_mol_of_atoms": 1.38, "density_g_per_cm3": 14.37, "volume_Å3_per_atom": 16.73, "magnetic_order": "none", "formation_energy_with_spin_orbit_eV_per_atom": -0.351, "band_gap_with_spin_orbit_eV": 0.0, "states_at_fermi_level_with_spin_orbit_per_eV_per_atom": 0.49, "dimensions_of_bonding": 3, "is_polar": false, "nearest_neighbours_Å": {"Ge–Ge": 2.62, "Ta–Ge": 2.67}, "neighbours": {"Ta": "4 Ge at 2.67 Å and 11 Ta (1 at 2.81, 2 at 3.05 and 8 at 3.29 Å)", "Ge": "2 Ge at 2.62 Å and 8 Ta at 2.67 Å"}, "lowest_mixture_of_other_formulas": [{"formula": "Ta5Ge3", "space_group": "I4/mcm", "share_of_atoms": 0.667, "formation_energy_eV_per_atom": -0.418, "structure_is_from": "our own calculations"}, {"formula": "Ta3Ge", "space_group": "P4_2/n", "share_of_atoms": 0.333, "formation_energy_eV_per_atom": -0.329, "structure_is_from": "the Materials Project"}], "energy_above_that_mixture_meV_per_atom": 59}, "measured": ["Measured on Ta2Ge (phase not stated): band gap 0 eV (a metal, no gap)."], "notes_on_the_results": {"notes": ["Another structure of this formula, one from OQMD in space group Pnma, lies 53 meV per atom below the crystal. That structure has a formation energy of −0.383 eV per atom and 16.9 Å³ per atom, and is listed with 12 atoms in its primitive cell. On its own mesh of k-points, that structure's gap is zero in r²SCAN.", "The relaxed crystal is itself among the listed phases, one built by analogy with a form of Ta₂Si.", "No lower state came from starting with parallel spins."]}, "run_times": {"relaxation_and_ground_state": ["The learned potential PET-MAD, first guess at the structure, which DFT may not use (6 atoms): 18 s on 4 vCPUs (AMD EPYC).", "Our DFT code, r²SCAN single point, 5 runs (6 atoms): from 7 s (5×5×5 k-mesh, spin-polarised) to 10 s (7×7×7 k-mesh, spin-polarised, light settings) on 4 vCPUs (AMD EPYC), summing to 40 s.", "Our DFT code, r²SCAN relaxation (6 atoms, 360 k-points, 5 steps): 8 s on 4 vCPUs (AMD EPYC).", "Our DFT code, r²SCAN single point with band energies (6 atoms, 8×8×8 k-mesh, bands at 216 k-points): 15 s on 4 vCPUs (AMD EPYC).", "Our DFT code, r²SCAN single point with density of states (6 atoms, 192 k-points, 1,536-point k-mesh for the density of states): 9 s on 4 vCPUs (AMD EPYC).", "Our DFT code, r²SCAN+SOC single point with density of states (6 atoms, 192 k-points, 1,536-point k-mesh for the density of states): 12 s on 16 vCPUs (AMD EPYC).", "Together these used 9.2 vCPU-minutes."]}}